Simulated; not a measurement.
{"formula": "NdPt", "space_group": "Pnma", "property": "surface energy and work function", "of": {"face": "(1 0 0)", "termination": "Nd, with Pt at 1.02 Å beneath it as cut"}, "method": {"name": "r²SCAN on a slab", "program": "our DFT code", "known_error": "In our r²SCAN tests, work functions were 0.2 eV too low on average and up to 0.7 (37 faces of 16 crystals), and five elements' mean surface energies within 21% of measurement; compounds' are untested."}, "notes": ["The surface stress is rough: in our test on one face of a metal, it went from 0.8 to 1.9 N/m with the mesh and the thickness.", "The cut breaks 23.0 Nd–Nd (3.79 to 3.89 Å) and 23.0 Nd–Pt (3.05 to 3.14 Å) bonds per nm², for the two new faces together.", "The slab is bare and stoichiometric. A learned potential (PET-OMat) chose its cut and starting positions, from which r²SCAN relaxed it. A reconstruction may have been missed, and no other thickness was tried.", "The values leave out spin–orbit coupling.", "The remaining notes are on the crystal's structure and ground state.", "Nd is calculated as trivalent, with its 4f electrons held in the core, so their moment and levels are left out. Its PAW file is pslibrary's, regenerated with an added f projector that was set by agreement with VASP.", "The ground state's values with spin–orbit coupling are our DFT code's without it, plus the changes that VASP finds in r²SCAN, since our DFT code can't add it with our PAW files that hold 4f electrons in the core."], "values": {"surface_energy_J_per_m2": 1.29, "work_function_eV": 2.26, "tensile_surface_stress_averaged_over_directions_N_per_m": 1.6, "outer_atoms_move_out_from_slab_middle_A": {"Nd": -0.16}}, "structure": {"cell": {"a": 7.36, "b": 4.58, "c": 5.708}, "sites": [["Nd", "4c", 0.1828, 0.25, 0.1392], ["Pt", "4c", 0.0444, 0.25, 0.6527]], "relaxed_in": "r²SCAN", "starting_structure": "a calculated one from the Materials Project", "slab": {"atoms": 16, "thickness_A": 14.7, "surface_cell": {"a": 4.58, "b": 5.71, "gamma": 90.0}}}, "ground_state": {"method": "r²SCAN", "program": "our DFT code", "energy_above_hull_meV_per_atom": 0, "magnetic_order_without_4f_moments": "none"}, "notes_on_the_results": {"notes": ["Another cut of this face gives 1.18 J/m²."]}, "run_times": {"this_property": ["The learned potential PET-OMat, first guess at the structure, which DFT may not use (8 atoms): 9 s on 4 vCPUs (AMD EPYC).", "The learned potential PET-OMat, screening and relaxations of candidate slabs, 3 runs (at most 112 atoms): from 27 s (1 face) to 2.9 min (13 faces) on 16 vCPUs, summing to 3.9 min.", "Our DFT code, r²SCAN relaxation in a fixed cell (32 atoms, 28 k-points, cell with vacuum, 4 steps): 5 s on one H100 GPU.", "Our DFT code, r²SCAN relaxation in a fixed cell, 3 runs (cell with vacuum): from 25 s (16 atoms, 56 k-points, 4 steps) to 48 s (24 atoms, 40 k-points, 5 steps) on 16 vCPUs (Intel Xeon), summing to 1.8 min.", "Our DFT code, r²SCAN single point, 3 runs: from 41 s (8 atoms, 1,152 k-points) to 2.9 min (32 atoms, 50 k-points, cell with vacuum) on 4 vCPUs, summing to 4.4 min.", "Our DFT code, r²SCAN single point, 4 runs: from 17 s (8 atoms, 1,080 k-points) to 67 s (16 atoms, 120 k-points, cell with vacuum) on 16 vCPUs (Intel Xeon), summing to 2.4 min.", "Together these used 2.5 vCPU-hours and 5 s of an H100.", "These runs were for 4 cuts of its faces together."]}}